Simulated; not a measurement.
{"formula": "VWMo2", "space_group": "P4/mmm", "property": "electric field gradients and quadrupole couplings", "method": {"name": "r²SCAN", "program": "dft", "known_error": "In our tests on 74 crystals, 83 quadrupole couplings of various elements lay typically 10% from the measured ones, and within 25% four times in five, though small ones can be far off."}, "notes": ["The gradients are for atoms at rest. Vzz is the tensor's principal value of largest size. A coupling is the size of eQVzz/h, for the isotope's tabulated quadrupole moment Q (Stone, IAEA, INDC(NDS)-0833, 2021).", "Spin–orbit coupling is left out, which can move the gradients at and beside W. In our tests it moved some heavy elements' by next to nothing, and Bi's in Bi₂Se₃ by over half."], "caution": "Some of these results are doubtful; see the notes after them.", "values": {"sites": {"V": {"Vzz_1e21_V_per_m2": -0.01}, "W": {"Vzz_1e21_V_per_m2": null}, "Mo": {"Vzz_1e21_V_per_m2": -2.1, "asymmetry": 0.75, "isotope": "95Mo", "quadrupole_coupling_size_MHz": 1.12, "highest_NQR_line_MHz": 0.309}}}, "structure": {"cell": {"a": 4.401, "c": 3.119}, "sites": [["V", "1a", 0, 0, 0], ["W", "1c", 0.5, 0.5, 0], ["Mo", "2e", 0, 0.5, 0.5]], "relaxed_in": "r²SCAN", "starting_structure": "a calculated one from the Open Quantum Materials Database"}, "ground_state": {"method": "r²SCAN", "program": "dft", "energy_above_hull_meV_per_atom": 10, "magnetic_order": "none"}, "notes_on_the_results": {"notes": ["In 10²¹ V/m², Vzz comes out as +0.18 (asymmetry 0.00) at W. That isn't given as a value, since it changes much with the k-points.", "At V, a coarser mesh of k-points changes the gradient by 296%.", "By Löwdin's projections, V's d orbitals hold 3.86 electrons, and dxy + dx²−y² − (dxz + dyz)/2 − dz² is +0.01, with z along the axis of Vzz. These counts move charge from anions to cations, so they compare only between sites with like neighbours, and to about 0.03 electron. A positive imbalance makes Vzz more positive, but uneven p orbitals, which aren't counted, often outweigh it.", "At Mo, a coarser mesh of k-points may change the gradient by up to a quarter, or by 0.04 × 10²¹ V/m² where it is small.", "At V the asymmetry comes out as 0.00, with Vzz along c, and 51V's coupling and highest NQR line as 0.0079 and 0.0017 MHz. Only Vzz is given as a value, and it shows only that the gradient is near zero, since in a metal so small a one may be mostly the k-mesh's noise.", "The remaining notes are on the crystal's structure and ground state.", "The crystal lies 10 meV per atom above another structure of this formula, one from OQMD in space group Fm-3m."]}, "run_times": {"this_property": ["r²SCAN single point with electric field gradients (4 atoms, 16,200 k-points): 13 s on 16 vCPUs (AMD EPYC).", "r²SCAN single point with electric field gradients (4 atoms, 6,084 k-points): 21 s on 4 vCPUs (AMD EPYC).", "r²SCAN single point (4 atoms, 3,388 k-points): 19 s on 4 vCPUs (AMD EPYC).", "Together these used 6.1 vCPU-minutes."]}}